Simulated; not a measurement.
{"formula": "KInVCl6", "space_group": "P-31c", "property": "altermagnetism and spin splitting", "method": {"name": "r²SCAN+U+rVV10 (U = 1 eV on V)", "program": "dft", "known_error": "Its classing of a given order agreed with a second analysis for all 137 antiferromagnets in our tests, so it is as sure as the calculated order and structure."}, "notes": ["These values belong to the calculated collinear order, which may well not be the real one, and another order would have others.", "The remaining notes are on the crystal's structure and ground state.", "In our tests on five chlorides and bromides, the gap in r²SCAN with a U was up to 1.5 eV too narrow.", "r²SCAN+U+rVV10 can choose the wrong magnetic order, or give one to a crystal that really has none."], "values": {"is_altermagnet": false, "largest_spin_moment_within_a_sphere_μB": 2.47}, "structure": {"cell": {"a": 6.502, "c": 13.467}, "sites": [["K", "2b", 0, 0, 0], ["In", "2c", "1/3", "2/3", 0.25], ["V", "2d", "2/3", "1/3", 0.25], ["Cl", "12i", 0.0047, 0.3689, 0.6442]], "relaxed_in": "r²SCAN+U+rVV10 (U = 1 eV on V)", "starting_structure": "a calculated one from the Alexandria database"}, "ground_state": {"method": "r²SCAN+U+rVV10", "program": "dft", "energy_above_hull_meV_per_atom": 0, "magnetic_order": "antiferromagnetic"}, "notes_on_the_results": {"notes": ["In the calculated order, spins are opposed in 2/3 of the V–V pairs at 6.50 Å and in 1/3 at 7.71 Å. The real crystal's pattern can be another.", "It isn't an altermagnet, since a translation takes one spin's atoms to the other's, which makes the two spins' bands the same at every k-point. None of the orders that were searched is one."]}}